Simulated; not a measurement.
{"formula": "NaGaO2", "space_group": "Pna2_1", "property": "point defect", "of": {"defect": "interstitial O"}, "method": {"name": "HSE06 supercell at one k-point, with the atoms held where r²SCAN left them after a search in PBEsol, and corrected for its size", "program": "VASP 6.6.1, with our DFT code for the band gap and the permittivities, and pydefect 0.10.1 for the correction"}, "notes": ["Charges from +2 to −2 were calculated, in a supercell of 64 atoms whose images lie 10.5 Å apart. There, at one mean-value k-point, away from Γ, VASP relaxed 16 defect structures with PBEsol, and then, with r²SCAN, the best at each charge that the defect held. A relaxation stops, often at its first step in the second functional, once it is predicted to gain under 4 meV more in the first or 8 meV in the second, and that gain is counted. One that runs out of steps may have up to 50 meV left. The size correction (after Kumagai and Oba) uses a static permittivity of 5.3 to 6.8 by axis.", "Only its likeliest places were calculated, so a lower one may have been missed.", "The remaining notes are on the crystal's structure and ground state.", "The gap in r²SCAN is typically 20 to 30% too narrow, by our tests."], "caution": "Some of these results are doubtful; see the notes after them.", "values": {"stable_charges": null, "transition_levels": null}, "structure": {"cell": {"a": 5.516, "b": 7.189, "c": 5.284}, "sites": [["Na", "4a", 0.0673, 0.1225, 0], ["Ga", "4a", 0.0639, 0.6262, 0.0159], ["O", "4a", 0.0398, 0.5888, 0.3617], ["O", "4a", 0.1124, 0.1632, 0.4353]], "relaxed_in": "r²SCAN", "starting_structure": "a measured one from the Crystallography Open Database"}, "ground_state": {"method": "r²SCAN", "program": "our DFT code", "energy_above_hull_meV_per_atom": 0, "magnetic_order": "none"}, "notes_on_the_results": {"notes": ["VASP then ran HSE06 on five of the defect's structures and on the perfect cell, with the atoms held. Those are the states that were stable in r²SCAN or might become so, and the hybrid hasn't tested any other charge. The valence-band top is the perfect cell's highest level, moved by r²SCAN's step from its k-point to the true top, and the gap of 4.7 eV is HSE06's by our DFT code.", "Its levels in HSE06 aren't settled, since not every run finished soundly.", "Counting from the valence-band top, the study from r²SCAN's energies, in the same gap, has (+1/0) at 1.01 eV; (0/−1) at 3.32 eV; (−1/−2) at 3.58 eV.", "These further numbers aren't settled. By HSE06's own states, at +1, 0, −1 and −2, (+1/0) lies 0.97 eV above the valence-band top, (0/−1) lies 0.98 eV below the conduction-band bottom and (−1/−2) lies 0.97 eV below the conduction-band bottom."], "on_the_method": {"known_error": "This sort of defect wasn't checked systematically, but donors' levels deeper than 0.1 eV were 0.3 eV from measured ones on average, and anion vacancies' 0.5 eV."}}, "run_times": {"this_property": ["Our DFT code, r²SCAN single point (16 atoms, 48 k-points): 7 s on 4 vCPUs (AMD EPYC).", "Our DFT code, HSE06 single point with band energies (16 atoms, 36 k-points, bands at 1 k-point): 28 s on 16 vCPUs (Intel Xeon).", "Our DFT code, r²SCAN single point with band energies (16 atoms, 96 k-points, bands at 4 k-points): 17 s on 4 vCPUs (Intel Xeon 6975P-C).", "Our DFT code, r²SCAN DFPT Γ-point phonons, permittivity and Born charges with their ground state (16 atoms, 48 k-points, further k-points of its own for the field's response): 1.7 min on 4 vCPUs (Intel Xeon 6975P-C).", "pydefect, finite-size charge corrections, 18 runs: 2 to 3 s each on 4 vCPUs, summing to 38 s.", "Its runs, timed or not, include those on the perfect crystal, and the semilocal search for the defect's structures."]}}